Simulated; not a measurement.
{"formula": "YScIrO6", "space_group": "P-31c", "property": "Bader charges", "method": {"name": "r²SCAN, with Bader's analysis of the density", "program": "our DFT code", "known_error": "In our tests on over 100 crystals, our DFT code's and VASP's mean charges of an element differed by 0.01 e in the median, and by about 0.3 e at most, in perchlorates, where our DFT code's match a calculation with all the electrons."}, "notes": ["A Bader charge is not an oxidation state: in a salt it's usually smaller, and in an alloy it also counts how the atoms share the space.", "Our own script averages the atoms' charges, and gives any maximum of the density on a bond between two like atoms of a non-metal or metalloid to those atoms.", "The values leave out spin–orbit coupling.", "The remaining notes are on the crystal's structure and ground state.", "With spin–orbit coupling a gap in r²SCAN is usually too narrow, so it needn't be nearer the real one than the gap without.", "The magnetic orders were compared without spin–orbit coupling, which is strong on Ir, and can change which is lowest.", "r²SCAN can choose the wrong magnetic order, or give one to a crystal that really has none."], "caution": "The crystal's structure or ground state is in some doubt; see the notes after the results.", "values": {"mean_charges_e": {"Y": 2.33, "Sc": 2.11, "Ir": 2.3, "O": -1.12}, "mean_basin_volumes_Å3": {"Y": 12.8, "Sc": 8.3, "Ir": 10.5, "O": 13.8}}, "structure": {"cell": {"a": 5.24, "c": 9.632}, "sites": [["Y", "2b", 0, 0, 0], ["Sc", "2c", "1/3", "2/3", 0.25], ["Ir", "2d", "2/3", "1/3", 0.25], ["O", "12i", 0.0241, 0.3661, 0.638]], "relaxed_in": "r²SCAN", "starting_structure": "a calculated one from the Alexandria database"}, "ground_state": {"method": "r²SCAN", "program": "our DFT code", "energy_above_hull_meV_per_atom": 29, "magnetic_order": "antiferromagnetic", "kind_of_order_is_decided_in_this_method": false}, "notes_on_the_results": {"notes": ["The remaining notes are on the crystal's structure and ground state.", "The magnetic order is undecided, since the states that were compared may fill their orbitals differently.", "The ground state's band edges weren't searched for again with spin–orbit coupling, so its gap with that may be too wide.", "Without a U, the gap in r²SCAN of a compound with moments on an open d shell can be several times too narrow."]}, "run_times": {"this_property": ["Our DFT code, r²SCAN single point with Bader charges (36 atoms, 90 k-points, spin-polarised): 43 s on 16 vCPUs (AMD EPYC)."]}}